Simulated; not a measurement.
{"material": "amorphous SiO₂/largely crystalline HfO₂ with an oxide layer of 75% Sm and 25% Ta", "family": "dipole layers between amorphous silica and largely crystalline hafnia", "design": {"dopant": "Sm", "codopant": "Ta", "share": 25}, "added_cations_1e14_per_cm2": {"Sm": 5.44, "Ta": 1.81}, "method": "Learned potentials made this structure. NEP89 quenched the two films, and PET-MAD relaxed them, and then, with every mass set to 25 u, melted the middle of the stack at 5000 K, held it at 3200 K for 4.5 ps, cooled it to 1400 K in 9 ps and then to 100 K, and relaxed it. r²SCAN in our DFT code at 500 eV (PAW, Γ point, dipole correction) then relaxed it for up to 12 steps, towards 0.12 eV/Å. Atoms tagged 0 stayed where the potentials put them, and those tagged 2 moved as one body. The undoped stacks' and crystalline oxides' values were calculated beforehand in our DFT code, with the same PAW files. A threshold shift is the vacuum step of a blank, which is the same stack with a layer of HfO₂, less this stack's. The learned potential is poor for open 4f shells, so it melted Y in place of Sm, and only the DFT relaxation tells the two apart. There Sm is trivalent, with its 4f electrons held in the core, so their levels are left out of the gap.", "check_against_measurements": "This method missed its check: for six elements, differences between mean shifts were 0.32 V off, where 0.25 was allowed and predicting no change gives 0.44. That supports a large change's direction, and not its size. The other quantities are unchecked. No measured shift was compared for Sm.", "limits": "There is no silicon channel, gate metal or fixed charge, and the layer was put at the interface by hand. The potentials have no explicit long-range electrostatics. PET-MAD's energies favour large dipoles more than r²SCAN's do, so it probably exaggerates differences between layers. The slab's free faces can set its gap. The melt's height is fixed by an assumed volume for each oxide, which the added thickness mostly repeats.", "note": "This is one small glass. Its step scatters from glass to glass by 0.6 to 1.2 V, depending on the layer, so only the mean of many is a prediction. A state's shares are as our DFT code divides it among the atoms, and another division would give other shares.", "caution": "Some of these results are doubtful; see the notes after them.", "zero_of_the_shifts": "The blank only adds HfO₂ to HfO₂, which should shift nothing, yet its vacuum step lies 0.26 ± 0.05 V from that of the stack with no layer, for an unknown cause. So the zero of these shifts is unsure by about that much, and those from the blank were mostly more negative than the measured ones.", "threshold_shift_of_all_cells_V": {"mean": -0.351, "standard_error": 0.07, "cells": 128, "mean_from_the_stack_with_no_layer": -0.087}, "r2SCAN": {"vacuum_step_hafnia_less_silica_eV": 0.055, "slab_gap_eV": 3.416, "highest_filled_state_shares": {"Si": 0.0, "O": 0.96, "Hf": 0.04, "Sm": 0.0, "Ta": 0.0}, "lowest_empty_state_shares": {"Si": 0.03, "O": 0.35, "Hf": 0.05, "Sm": 0.02, "Ta": 0.55}, "threshold_shift_V": -2.077, "largest_force_left_eV_per_angstrom": 0.342, "dopants": {"Sm": {"effective_coordination_number": 5.52, "oxygen_bond_angstrom": 2.359, "share_of_its_oxygens_on_Si": 0.32, "share_of_its_oxygens_on_Hf": 0.72}, "Ta": {"effective_coordination_number": 4.78, "oxygen_bond_angstrom": 1.926, "share_of_its_oxygens_on_Si": 0.3, "share_of_its_oxygens_on_Hf": 0.7}}, "Si_O_Si_bridges": 43, "oxygens_on_one_Si": 10, "O_O_bonds": 0}, "structure_from_the_learned_potentials": {"cell_angstrom": [10.5, 10.5, 30.0], "elements": "Si O Si O Si O Si Si O O O Si O Si O O O Si O O O O Si O Si O O O O Si O O O O O O Si Si Si Si Si O O O O O Si O O O O O O O O O Si O O O Si Si O O O Si O Si O O Si Si O O Hf Hf O O Hf O Hf O O O O Hf Hf O Hf O Hf O O Hf O O O O O Hf O Hf O O O O Hf O O O O Hf O O Hf O O Hf Hf O O Hf O Hf Hf O Hf O O O Hf O O O Hf O O O O O O Hf Hf O O Sm Sm O Ta O O Sm Sm O O O O Ta O Sm O O O Sm O O", "tags": "0101000011111101111111011001100100101110100001111000001000010100110100101212211221211221122211122111212111112212111122111222121212212212221212221111111111111111111111", "positions_angstrom": [[3.743, 9.258, 7.566], [4.034, 3.931, 11.036], [0.996, 9.025, 6.724], [6.504, 4.454, 9.93], [5.669, 6.847, 7.732], [3.729, 0.395, 7.779], [1.188, 6.043, 6.405], [9.689, 3.949, 6.174], [6.063, 7.866, 14.285], [2.76, 3.398, 13.461], [6.313, 0.713, 16.684], [8.757, 1.14, 9.607], [1.292, 7.286, 10.306], [2.668, 3.864, 11.917], [6.398, 7.084, 9.157], [7.886, 9.985, 15.017], [5.937, 2.2, 11.471], [6.361, 6.244, 14.458], [0.106, 4.595, 10.24], [8.799, 10.253, 10.462], [7.902, 6.102, 13.726], [2.28, 1.348, 15.867], [3.985, 4.706, 6.526], [8.335, 8.556, 12.5], [2.582, 10.402, 15.108], [5.349, 4.508, 5.6], [6.988, 3.467, 7.434], [9.293, 2.33, 10.566], [2.2, 0.013, 13.497], [10.188, 5.199, 8.839], [9.614, 4.097, 7.801], [10.335, 10.11, 12.682], [8.946, 6.193, 9.124], [3.477, 3.138, 6.765], [2.081, 5.462, 12.143], [4.702, 2.614, 8.846], [6.41, 1.342, 12.837], [8.514, 6.935, 12.435], [5.342, 3.274, 10.283], [4.295, 1.884, 7.462], [10.471, 3.276, 11.173], [2.595, 9.152, 6.417], [4.532, 5.652, 7.777], [8.241, 4.316, 5.468], [0.747, 9.041, 8.335], [1.584, 2.854, 11.183], [1.121, 6.748, 11.826], [7.549, 6.368, 11.308], [10.056, 6.533, 12.18], [8.18, 1.117, 6.43], [0.695, 7.567, 6.058], [9.844, 1.242, 8.439], [0.072, 10.287, 6.236], [0.232, 5.026, 5.587], [1.694, 9.786, 10.83], [2.716, 5.594, 6.001], [6.854, 4.629, 6.283], [5.634, 1.477, 6.65], [7.288, 1.22, 8.841], [7.998, 0.854, 12.646], [9.772, 1.103, 6.788], [8.807, 10.057, 12.076], [5.046, 8.304, 7.229], [3.22, 8.6, 8.959], [10.112, 3.553, 12.681], [7.375, 5.917, 9.793], [6.85, 6.189, 6.792], [1.724, 8.689, 9.597], [0.929, 5.877, 8.016], [10.278, 2.436, 5.99], [1.372, 9.607, 12.417], [7.044, 1.832, 7.345], [5.025, 5.506, 14.069], [3.003, 3.159, 22.519], [3.138, 10.275, 20.371], [1.754, 6.651, 24.105], [5.857, 4.906, 24.529], [9.879, 1.542, 20.913], [8.48, 1.557, 19.52], [0.607, 4.902, 24.532], [1.754, 3.154, 24.105], [0.223, 9.551, 17.843], [8.252, 3.153, 22.52], [2.278, 4.032, 19.395], [10.146, 0.853, 15.443], [9.666, 8.401, 23.001], [7.004, 3.154, 24.106], [0.785, 4.495, 15.235], [5.441, 2.95, 20.122], [0.61, 8.402, 24.526], [4.416, 8.406, 23.001], [5.531, 10.155, 22.716], [4.884, 4.831, 20.86], [1.096, 2.897, 20.469], [6.48, 1.262, 19.596], [0.609, 1.404, 24.528], [8.251, 6.657, 22.519], [6.944, 5.85, 15.929], [10.371, 4.956, 20.732], [3.54, 4.888, 18.068], [3.05, 4.907, 24.478], [6.9, 6.954, 17.622], [0.28, 6.65, 22.716], [8.22, 6.448, 19.282], [10.017, 8.109, 20.902], [8.577, 8.015, 17.206], [9.434, 8.431, 19.005], [6.224, 8.118, 19.235], [0.282, 3.154, 22.715], [3.0, 10.153, 22.518], [8.195, 10.018, 19.204], [9.667, 4.902, 23.002], [7.693, 3.603, 19.627], [4.259, 1.514, 20.89], [8.182, 1.511, 15.653], [0.481, 6.907, 18.773], [8.301, 1.407, 24.477], [1.753, 10.152, 24.103], [4.97, 6.801, 20.232], [8.831, 1.52, 17.548], [1.864, 8.78, 20.059], [9.667, 1.404, 23.002], [5.858, 1.404, 24.531], [7.002, 6.655, 24.104], [6.109, 10.007, 18.437], [3.051, 8.404, 24.476], [1.198, 6.951, 20.624], [3.051, 1.406, 24.471], [4.089, 10.012, 18.596], [8.298, 4.905, 24.474], [4.416, 4.905, 23.002], [4.736, 3.057, 18.325], [8.302, 8.404, 24.478], [8.251, 10.155, 22.52], [9.432, 5.222, 15.389], [5.53, 3.154, 22.717], [3.001, 6.654, 22.519], [5.859, 8.407, 24.528], [1.782, 1.191, 19.61], [0.278, 10.153, 22.716], [3.113, 6.608, 19.489], [4.419, 1.404, 23.0], [7.005, 10.154, 24.107], [5.53, 6.656, 22.714], [9.208, 4.974, 17.351], [2.224, 8.134, 17.832], [4.578, 2.097, 16.134], [10.131, 7.02, 15.031], [6.032, 9.595, 14.975], [1.813, 9.174, 15.782], [2.879, 6.369, 16.786], [9.891, 8.982, 15.679], [0.639, 2.592, 14.267], [5.964, 8.638, 16.762], [1.609, 8.02, 12.769], [10.282, 3.021, 18.919], [6.351, 2.046, 14.337], [9.127, 4.782, 19.197], [5.71, 10.393, 13.161], [0.606, 1.212, 17.551], [8.909, 3.226, 15.057], [4.352, 8.561, 20.965], [5.364, 5.812, 18.407], [2.892, 5.335, 14.793], [3.537, 3.936, 16.264], [4.194, 10.348, 15.322]]}, "structure_after_r2SCAN": {"cell_angstrom": [10.5, 10.5, 30.0], "elements": "Si O Si O Si O Si Si O O O Si O Si O O O Si O O O O Si O Si O O O O Si O O O O O O Si Si Si Si Si O O O O O Si O O O O O O O O O Si O O O Si Si O O O Si O Si O O Si Si O O Hf Hf O O Hf O Hf O O O O Hf Hf O Hf O Hf O O Hf O O O O O Hf O Hf O O O O Hf O O O O Hf O O Hf O O Hf Hf O O Hf O Hf Hf O Hf O O O Hf O O O Hf O O O O O O Hf Hf O O Sm Sm O Ta O O Sm Sm O O O O Ta O Sm O O O Sm O O", "tags": "0101000011111101111111011001100100101110100001111000001000010100110100101212211221211221122211122111212111112212111122111222121212212212221212221111111111111111111111", "positions_angstrom": [[3.743, 9.258, 7.566], [3.93, 3.998, 10.974], [0.996, 9.025, 6.724], [6.457, 4.536, 9.895], [5.669, 6.847, 7.732], [3.729, 0.395, 7.779], [1.188, 6.043, 6.405], [9.689, 3.949, 6.174], [5.804, 8.076, 14.339], [3.035, 3.716, 13.603], [6.192, 1.644, 16.68], [8.762, 1.153, 9.6], [1.29, 7.342, 10.322], [2.706, 4.046, 12.061], [6.398, 7.084, 9.157], [7.657, 10.477, 15.01], [5.932, 2.328, 11.328], [6.331, 6.522, 14.665], [0.235, 4.564, 10.178], [8.855, 10.248, 10.406], [7.742, 6.334, 13.754], [2.189, 1.816, 15.579], [3.985, 4.706, 6.526], [8.203, 8.685, 12.465], [2.557, 10.846, 14.948], [5.349, 4.508, 5.6], [6.988, 3.467, 7.434], [9.338, 2.345, 10.531], [2.22, 0.244, 13.322], [10.188, 5.199, 8.839], [9.614, 4.097, 7.801], [10.299, 10.162, 12.681], [8.946, 6.193, 9.124], [3.477, 3.138, 6.765], [2.043, 5.604, 12.199], [4.702, 2.614, 8.846], [6.452, 1.545, 12.687], [8.464, 7.074, 12.478], [5.288, 3.374, 10.232], [4.295, 1.884, 7.462], [10.353, 3.398, 11.229], [2.595, 9.152, 6.417], [4.532, 5.652, 7.777], [8.241, 4.316, 5.468], [0.747, 9.041, 8.335], [1.441, 3.006, 11.688], [1.085, 6.887, 11.862], [7.578, 6.415, 11.319], [10.018, 6.696, 12.178], [8.18, 1.117, 6.43], [0.695, 7.567, 6.058], [9.844, 1.242, 8.439], [0.072, 10.287, 6.236], [0.232, 5.026, 5.587], [1.656, 9.867, 10.782], [2.716, 5.594, 6.001], [6.854, 4.629, 6.283], [5.634, 1.477, 6.65], [7.288, 1.22, 8.841], [7.987, 0.958, 12.472], [9.772, 1.103, 6.788], [8.787, 10.129, 12.023], [5.046, 8.304, 7.229], [3.22, 8.6, 8.959], [9.678, 3.826, 12.575], [7.381, 5.955, 9.817], [6.85, 6.189, 6.792], [1.723, 8.728, 9.6], [0.929, 5.877, 8.016], [10.278, 2.436, 5.99], [1.361, 9.743, 12.383], [7.044, 1.832, 7.345], [5.111, 5.497, 14.565], [2.888, 4.016, 22.548], [3.097, 11.12, 20.415], [1.639, 7.508, 24.134], [5.742, 5.763, 24.558], [9.769, 2.351, 20.95], [8.436, 2.34, 19.482], [0.492, 5.759, 24.56], [1.639, 4.011, 24.134], [0.244, 10.337, 17.823], [8.137, 4.01, 22.548], [2.103, 4.882, 19.517], [9.937, 1.432, 15.306], [9.551, 9.258, 23.03], [6.889, 4.011, 24.134], [0.654, 5.074, 15.089], [5.482, 3.793, 20.263], [0.494, 9.259, 24.554], [4.301, 9.262, 23.03], [5.416, 11.012, 22.744], [4.834, 5.693, 20.906], [0.985, 3.674, 20.563], [6.425, 2.056, 19.597], [0.494, 2.261, 24.557], [8.136, 7.514, 22.547], [7.114, 6.484, 16.095], [10.257, 5.777, 20.791], [3.464, 5.585, 18.227], [2.935, 5.764, 24.506], [6.821, 7.768, 17.712], [0.165, 7.507, 22.744], [8.121, 7.176, 19.266], [9.922, 8.952, 20.914], [8.536, 8.769, 17.241], [9.431, 9.267, 19.0], [6.177, 9.002, 19.241], [0.167, 4.011, 22.744], [2.885, 11.01, 22.546], [8.157, 10.833, 19.129], [9.552, 5.759, 23.031], [7.639, 4.38, 19.632], [4.218, 2.339, 20.934], [8.023, 2.1, 15.658], [0.456, 7.75, 18.824], [8.186, 2.264, 24.506], [1.638, 11.009, 24.131], [4.924, 7.657, 20.273], [8.834, 2.256, 17.505], [1.806, 9.619, 20.144], [9.552, 2.261, 23.03], [5.743, 2.261, 24.559], [6.887, 7.512, 24.133], [6.018, 10.905, 18.398], [2.936, 9.261, 24.504], [1.139, 7.806, 20.686], [2.936, 2.263, 24.499], [4.0, 10.809, 18.597], [8.183, 5.762, 24.502], [4.301, 5.762, 23.031], [4.721, 4.023, 18.553], [8.187, 9.261, 24.506], [8.136, 11.012, 22.549], [9.305, 5.803, 15.483], [5.415, 4.011, 22.746], [2.886, 7.511, 22.547], [5.744, 9.264, 24.557], [1.722, 2.014, 19.664], [0.163, 11.01, 22.744], [3.051, 7.4, 19.582], [4.304, 2.261, 23.028], [6.89, 11.011, 24.135], [5.415, 7.513, 22.743], [9.455, 5.739, 17.429], [2.3, 8.943, 17.894], [4.456, 2.917, 15.526], [9.856, 7.562, 14.812], [5.896, 9.892, 14.855], [1.783, 9.647, 15.66], [2.904, 7.061, 16.838], [9.842, 9.572, 15.612], [0.492, 3.091, 14.175], [5.86, 9.382, 16.745], [1.636, 8.159, 12.77], [10.197, 3.768, 18.984], [6.422, 2.434, 14.049], [9.097, 5.556, 19.248], [5.648, 10.672, 13.038], [0.636, 2.033, 17.535], [8.692, 3.871, 15.152], [4.288, 9.414, 20.984], [5.261, 6.704, 18.429], [2.745, 5.979, 14.944], [3.176, 4.45, 16.487], [4.172, 10.841, 15.17]]}, "notes_on_the_results": {"known_limit": "Where our DFT code holds a lanthanide's 4f shell in the core, it uses pslibrary's PAW files with an added f projector. That projector was set by agreement with VASP, so a repeat in VASP isn't wholly independent. "}, "run_times": ["melt and quench of 2 cells with the learned potential PET-MAD, 64 runs (166 atoms): 3,091 to 5,809 s each on 4 vCPUs (AMD EPYC, Intel Xeon).", "r²SCAN relaxation in our DFT code, 128 runs (166 atoms): 147 to 1,119 s each on 16 vCPUs (AMD EPYC, Intel Xeon).", "HSE06 single point in our DFT code, 4 runs (166 atoms): 480 to 665 s each on 16 vCPUs (AMD EPYC)."]}